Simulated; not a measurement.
{"formula": "Na2ZnGe2Se6", "space_group": "I4/mcm", "property": "relaxed structure and ground state", "method": {"name": "revPBE+D3", "program": "dft", "in_general": "The crystal is relaxed with density functional theory in a plane-wave PAW code, using revPBE+D3, with spin. That is revPBE, a GGA functional, with the D3(BJ) correction for dispersion forces. DFT starts from a learned potential's guess (PET-MAD or PET-OMat) where that lies near the starting structure, and from the starting structure too where the guess goes far. A few collinear magnetic orders are tried wherever a moment survives, and the relaxation keeps the starting symmetry unless such an order lowers it. All this is at 0 K, for perfectly ordered crystals, without zero-point energy, spin–orbit coupling or a Hubbard U."}, "values": {"volume_Å3_per_atom": 24.16, "density_g_per_cm3": 4.56, "formation_energy_eV_per_atom": -0.607, "band_gap_eV": 1.11, "least_direct_gap_eV": 1.22, "magnetic_order": "none"}, "structure": {"cell": {"a": 7.569, "c": 18.557}, "sites": [["Na", "8f", 0, 0, 0.1087], ["Zn", "4b", 0, 0.5, 0.25], ["Ge", "8g", 0, 0.5, 0.0865], ["Se", "8h", 0.1704, 0.6704, 0], ["Se", "16l", 0.176, 0.676, 0.3369]], "relaxed_in": "revPBE+D3", "starting_structure": "a measured one from the Crystallography Open Database", "before_relaxation": {"space_group": "I4/mcm", "cell": {"a": 7.757, "c": 18.734}, "sites": [["Na", "8f", 0, 0, 0.1171], ["Zn", "4b", 0, 0.5, 0.25], ["Ge", "8g", 0, 0.5, 0.0853], ["Se", "8h", 0.1623, 0.6623, 0], ["Se", "16l", 0.1683, 0.6683, 0.3386]]}}, "measured": ["Measured at an unlisted temperature: a = 7.757 Å and c = 18.734 Å (Zhou et al., Dalton Transactions, 2016; COD 7038847). The relaxed volume is 5.7% smaller. In the measured cell, the relaxed fractional coordinates put every atom within 0.16 Å of its measured place."], "notes_on_the_results": {"notes": ["Relaxed Na₂ZnGe₂Se₆: space group I4/mcm, 22 atoms in the primitive cell, 24.16 Å³ per atom, 4.56 g/cm³", "Neighbours: Na has 8 Se (4 at 2.97 and 4 at 3.46 Å). Zn has 4 Se at 2.48 Å [ZnSe₄ tetrahedron, angles 99 to 115°]. Ge has 4 Se (2 at 2.36 and 2 at 2.43 Å) [GeSe₄ tetrahedron, angles 97 to 113°]. Se1 has 2 Ge at 2.43 Å (83° apart) and 4 Na at 3.46 Å. Se2 has 1 Ge at 2.36 Å, 1 Zn at 2.48 Å (Ge–Se–Zn 78°) and 2 Na at 2.97 Å. The shortest Zn–Ge distance is 3.03 Å, Ge–Ge 3.21 Å and Na–Ge 3.81 Å.", "Formation energy: −0.607 eV per atom, from bcc Na (space group Im-3m), hcp Zn (space group P6_3/mmc), Ge (space group Fd-3m) and trigonal Se (space group P3_121).", "Magnetism: no moments survive from a start with parallel spins.", "Band gap (revPBE+D3): 1.11 eV, indirect, from a point near k = (0.22, 0.22, 0) to the zone-boundary point k = (0, 0, 1). The least direct gap is 1.22 eV, at the zone-boundary point k = (0, 0, 1). Here k is in the reciprocal axes of the conventional cell."]}, "run_times": {"this_calculation": ["revPBE+D3 single point, 2 runs (22 atoms): 19 s (75 k-points) and 20 s (16 k-points, spin-polarised) on 4 vCPUs (AMD EPYC).", "revPBE+D3 relaxation (22 atoms, 16 k-points, 7 steps): 27 s on 4 vCPUs (AMD EPYC).", "revPBE+D3 single point with band energies, 2 runs (22 atoms, 3×3×3 k-mesh): 9 s (bands at 31 k-points) and 11 s (bands at 41 k-points) on 16 vCPUs (AMD EPYC).", "revPBE+D3 single point with band energies (22 atoms, 3×3×3 k-mesh, bands at 10 k-points): 13 s on 4 vCPUs (AMD EPYC).", "s-dftd3, D3 dispersion energies at several volumes (22 atoms): 1 s on 4 vCPUs (Intel Xeon).", "Together these used 11 vCPU-minutes."]}}